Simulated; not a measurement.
{"formula": "MnNi2Cu", "space_group": "I4/mmm", "property": "magnetic ground state among collinear orders", "method": {"name": "r²SCAN", "program": "dft", "known_error": "On metals of V to Ni other than oxides and halides in our tests, it told rightly whether a magnet has a net moment or is an antiferromagnet in 82 of 96, made strong magnets' net moments 14% too large on average, and gave moments to 13 of 22 that have no magnetic order. Its competing phases and elements may have used any of our builds. Put on one zero, their energies agreed within 0.13 meV per atom in nine of ten, but about one magnetic run in fifty ended in another state."}, "notes": ["The moments are spins alone, and a site's is that within a sphere whose radius is about 0.4 of its atom's shortest bond.", "Moments that are too large can reverse the polarisation's sign, as they do in iron.", "In our tests r²SCAN made most magnetic metals' net moments too large, a few by over half. A weak moment can be several times too large, and even a large one may not be real."], "caution": "Some of these results are doubtful; see the notes after them.", "structure": {"cell": {"a": 3.66, "c": 6.829}, "sites": [["Mn", "2a", 0, 0, 0], ["Ni", "4d", 0, 0.5, 0.25], ["Cu", "2b", 0, 0, 0.5]], "relaxed_in": "r²SCAN", "starting_structure": "a calculated one from the Alexandria database"}, "values": {"magnetic_order": "ferromagnetic", "kind_of_order_is_decided_in_this_method": true, "net_moment_μB_per_formula_unit": 4.52, "magnetisation_T": 1.15, "site_moments_μB": {"Mn": 3.56, "Ni": 0.5, "Cu": 0.04}, "spin_polarisation_at_fermi_level_percent": -23, "list_of_orders": [{"order": "parallel spins", "energy_meV_per_magnetic_atom": 0}, {"order": "spins opposed in none of the Mn–Mn pairs at 3.65 Å and half at 4.29 Å", "energy_meV_per_magnetic_atom": 11.3}, {"order": "spins opposed in none of the Mn–Mn pairs at 3.65 Å and all at 4.29 Å", "energy_meV_per_magnetic_atom": 51}, {"order": "spins opposed in half of the Mn–Mn pairs at 3.65 Å and half at 4.29 Å", "energy_meV_per_magnetic_atom": 62}, {"order": "spins opposed in all of the Mn–Mn pairs at 3.65 Å and half at 4.29 Å", "energy_meV_per_magnetic_atom": 126}]}, "ground_state": {"method": "r²SCAN", "program": "dft", "energy_above_hull_meV_per_atom": 74}, "notes_on_the_results": {"notes": ["By their coarse meshes of k-points, the list's energies can be several meV off.", "The polarisation is averaged over about 0.1 eV, and is negative since it favours the minority spin.", "Another structure of this formula, one from Alexandria in space group P4/mmm, lies 32 meV per atom below the crystal.", "This is the lowest state found from nine collinear starts. The list's distances and energies, per Mn, are from rougher runs with fewer k-points, on the structure relaxed from parallel spins. With the two compared states relaxed and with the full k-points, the best other state lies 5.0 meV per Mn higher. The best other state turns over less often than the simplest orders do, as with two layers up and two down, or unevenly, as with one spin in four. Against parallel spins, the lowest of the simplest lies at +22 meV per Mn with the full k-points. The list leaves out further states, from +72 up.", "The best other state, which lay at +11.3 meV per Mn in the rougher runs, has relaxed into a structure that differs from the ground state's by a strain of up to 1.5% and shifts of up to 0.02 Å. A start with parallel spins that is relaxed from there reaches no clearly lower form."]}}